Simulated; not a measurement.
{"step": "SiCl4* → SiCl3* + Cl*", "covered_by": "CH3O*, 6 in the cell, or 3.9 a nm²", "face": "NbSi₂(10-12)", "about": "Part of a network of reactions for the thermal atomic layer deposition of NbSi2 on itself. The slab was cut from the crystal at rev-vdW-DF2's lattice (a = 4.810, c = 6.607 Å), and is 7.6 Å thick, with its lowest 52% of atoms held and Si outermost. In rev-vdW-DF2 it had the lowest surface energy, by only 1 to 3%, of 24 endings of 6 low-index faces that aren't polar, each in its smallest cell, at chemical potentials midway between those of the film's equilibria with its two neighbouring solids. In rev-vdW-DF2's tests of this slab with Cl, CO and an adatom, a finer k-mesh than the energies' moved an energy of adsorption by up to 0.006 eV (0.5%), a wider cell (where the site was the same) by 0.01 eV (1.0%), and more held layers by 0.03 eV (2.5%), where the percentages are of those energies' mean size.", "method": "Plane-wave PAW DFT in our DFT code. rev-vdW-DF2 made the structures and vibrations, from starts that learned potentials proposed, and r²SCAN+rVV10, optB88-vdW and RPBE are single points on those structures. optB88-vdW is close kin to rev-vdW-DF2, so their agreement shows little. RPBE has no dispersion, so it binds large fragments too weakly, to the slab and to each other. A star marks what is adsorbed. Energies are electronic, with no zero-point energy unless they say so. PET-MAD ran with D3 dispersion. The slab is Nb27Si60, with its lowest 45 atoms held, in a cell of 1.53 nm² by 27.5 Å, with a dipole correction. Its k-mesh is 2×2 shifted for structures and 3×3 shifted for energies, which are extrapolated from a Gaussian smearing of 0.2 eV. Each energy had a search for lower electronic states. rev-vdW-DF2's also tested for a magnet, and the other methods have spin only where it found one. In a bond or a structure the slab's atoms are marked (s) and the layer's (l), and z is from the slab's highest atom under the layer alone. Atoms count as bonded within 1.22 times the sum of their covalent radii plus 0.1 Å, and hollows of different stacking aren't told apart. Wavenumbers are with the slab held still, so by the reduced mass the stretch of a bond to one of its atoms is too low, by up to about half where that atom is much the lighter. The layer is held still too, so the stretch of a heavy atom's bond to one of its light atoms can be several times too low. The layer's copies are spectators, and whatever the equation names is added to them. Every structure has that same count, which stay whole on the slab but are arranged anew, and its energy is taken against the layer alone, as its own search arranged it, which needn't be the lowest way. What is added can squeeze the spectators into the rest of a small cell, which can cost more than on a wide face at this coverage. Only a metal atom that is added, bare or in a complex, may bond to spectators, and not if one of its ligands is their like. Any other bond to one counts as another species, and so as another step. Whether such a layer would form, or last at a process's temperature, isn't tested here. Each reactant and product is at its lowest found, in a cell of its own with the whole layer. But SiCl4* was sought by landing the free molecule, so a lower form may lie behind a barrier. A path may pass through such a form, and the values still count from the given one.", "the_layer_alone_in_rev-vdW-DF2": {"copies_by_their_bonds": {"O to 1 Nb and 1 Si": 6}}, "search": "The learned potential PET-MAD began 18 scans and 40 guesses with the bonds half made, tried tops in 96 further arrangements of the spectators, and refined the lowest. DFT tried 1 of its lowest paths, and a lower one may exist. Moves between sites, of the spectators too, are taken to be faster than the step.", "known_errors": ["Against 15 barriers of small molecules on Ru, Rh, Ir and NiAl, derived from measurements (three are those of functionals that match molecular beams, one of them RPBE), the mean absolute error was 0.41 eV (46% of the mean size) in rev-vdW-DF2, 0.50 (55%) in r²SCAN+rVV10, 0.35 (39%) in optB88-vdW and 0.16 (18%) in RPBE. On average rev-vdW-DF2 put the 7 from the gas 0.56 eV (77%) too low, the 5 splittings on the surface 0.29 eV (31%) too low and the 3 recombinations 0.28 eV (22%) too high. In rev-vdW-DF2, 29 differences between them of over 0.2 eV (0.87 on average) were 58% off, and 86% had the right sign. So rev-vdW-DF2 missed our pass mark (0.2 eV and 25%, with differences under 50% off and 85% right in sign). RPBE met it. Trends between faces are barely tested. No measured case had a halogen, a precursor or a large ligand, or was on Mo or a silicide.", "That check is of clean faces. Among spectators only two values were checked, water's binding among O on Ru and CO's barrier to burning among O on Rh (with 0.44 of a layer, against the measured 0.5), and the mean absolute error was 0.18 eV (20% of the mean size) in rev-vdW-DF2, 0.33 (37%) in r²SCAN+rVV10, 0.18 (21%) in optB88-vdW and 0.27 (30%) in RPBE. These are too few for a pass.", "A lower arrangement may exist. A fragment that is no step's reactant has seldom had such a start.", "Of 161 random states and tops on covered faces, a search twice as long from another seed found one lower by over 0.1 eV for 29 (18%), by 1.12 eV at most, and only a higher one for 25. It found one for 1 of the 2 that had none.", "In 14 random cases with no spin in the narrower cells, VASP's r²SCAN+rVV10 gave the saddles' heights over their two ends within 0.008 eV of this program's on average (1.0% of their mean size), and 0.04 eV at worst."], "outcome": "The top is a saddle that was converged on DFT's forces, with a negative curvature along its mode. DFT relaxations from its two sides gave the structures before and after it. Those could stop at 0.05 eV/Å, so either may be a shelf and no true minimum.", "top_above_the_reactants_eV": {"covered": {"rev-vdW-DF2": 0.44, "r²SCAN+rVV10": 0.52, "optB88-vdW": 0.41, "RPBE": 1.16, "range": "0.75 eV, 119% of their mean size (0.11 eV without RPBE)"}, "clean": {"rev-vdW-DF2": 0.45, "r²SCAN+rVV10": 0.53, "optB88-vdW": 0.5, "RPBE": 0.76}}, "top_above_the_free_molecule_eV": {"covered": {"rev-vdW-DF2": 0.04, "r²SCAN+rVV10": 0.1, "optB88-vdW": -0.14, "RPBE": 1.4, "range": "1.54 eV, 367% of their mean size (0.24 eV without RPBE)", "signs": "differ"}, "clean": {"rev-vdW-DF2": 0.04, "r²SCAN+rVV10": 0.12, "optB88-vdW": -0.02, "RPBE": 0.98}}, "rise_of_the_top_from_the_clean_face_eV": {"rev-vdW-DF2": 0.0, "r²SCAN+rVV10": -0.02, "optB88-vdW": -0.12, "RPBE": 0.41, "range": "0.53 eV, 385% of their mean size (0.12 eV without RPBE)", "signs": "differ, but only by RPBE's"}, "rates": {"about": "By transition-state theory, at kT/h over the highest in free energy of the top and the two sides, with no tunnelling, diffusion or count of equivalent paths. Where two fragments meet, a constant is per site, and is to be multiplied by both coverages. The adsorbate's atoms vibrate harmonically on a rigid slab, with imaginary modes and those under 50 cm⁻¹ raised to that, which understates the entropy of what is loosely bound. They leave out the layer's own vibrations and the entropy of its arrangements. The products apart have no energy here, so no rise to them is counted.", "°C": [200, 300, 400], "forward": {"rev-vdW-DF2_zero_point_change_to_the_top_eV": -0.02, "rev-vdW-DF2_prefactor_over_the_top_at_300_°C_per_s": "1.1e+12", "log10_rate_constant_per_s": {"rev-vdW-DF2": [7.6, 8.4, 9.0], "r²SCAN+rVV10": [6.8, 7.7, 8.4], "optB88-vdW": [7.9, 8.7, 9.2], "RPBE": [-0.1, 2.1, 3.6], "range": [8.0, 6.6, 5.6], "range_without_RPBE": [1.1, 1.0, 0.8]}}, "from_the_gas": {"about": "Of an ideal gas that is trapped at every collision, and then either leaves or takes this step, on 15 sites a nm². It assumes a free way to where the path begins, which may be a ready hole in the layer, so the real chance may be orders of magnitude lower.", "collisions_per_site_and_s_at_10_Pa": [6200.0, 5600.0, 5200.0], "log10_chance_per_collision_if_the_way_in_is_free": {"rev-vdW-DF2": [-4.4, -4.2, -4.0], "r²SCAN+rVV10": [-5.1, -4.7, -4.4], "optB88-vdW": [-2.5, -2.6, -2.6], "RPBE": [-18.9, -16.1, -14.1], "range": [16.4, 13.5, 11.5], "range_without_RPBE": [2.6, 2.1, 1.8]}}}, "in_rev-vdW-DF2": {"apart": {"SiCl4*": "it lies clear of the slab"}, "along_the_path": {"before": {"eV_against_the_top_on_the_structures_mesh": -0.45, "parting_Cl1–Si2_Å": 2.03, "bonded": "it lies clear of the slab"}, "top": {"eV_against_the_top_on_the_structures_mesh": 0.0, "parting_Cl1–Si2_Å": 2.11, "bonded": "no bond to the slab"}, "after": {"eV_against_the_top_on_the_structures_mesh": -1.55, "parting_Cl1–Si2_Å": 4.96, "bonded": "Cl to 1 Si; Si to 1 Si"}}, "at_the_top": {"bonds_to_the_slab_Å": "none, and the nearest contact is 2.97 Å", "own_bonds_Å": {"Cl1–Si2": 2.11, "Si2–Cl3": 2.07, "Si2–Cl4": 2.1, "Si2–Cl5": 2.11}, "bader_charge_e": -0.36, "bader_charges_e": {"Cl1": -0.73, "Si2": 2.56, "Cl3": -0.74, "Cl4": -0.72, "Cl5": -0.73}, "work_function_eV": {"the_layer_alone": 3.12, "with_it": 4.05}, "wavenumbers_cm-1": "80i 33 36 57 68 94 120 135 149 208 221 319 436 516 526", "to_the_nearest_spectators_Å": ["Cl3–H(l) 2.71", "Cl3–H(l) 2.72", "Cl4–O(l) 3.15"], "structure_Å": "Cl1 0.00 0.00 2.73; Si2 -0.56 -2.01 3.06; Cl3 1.12 -3.23 3.14; Cl4 -2.29 -3.12 2.62; Cl5 -0.97 -1.77 5.12; H(l) 3.21 -2.18 1.78; H(l) 1.32 -5.90 2.69; O(l) -3.35 -0.58 1.09"}}, "notes": ["In RPBE the reactant lies above the free molecule at this structure, so barriers and rates from that state mean little there."], "run_times": ["a search for a fragment's layers with the learned potential PET-MAD (197 atoms): 9,747 s on 16 vCPUs (AMD EPYC).", "anneals by molecular dynamics, and relaxations with a learned potential, and not DFT (117 atoms): 45 s on one shared H100.", "relaxations with a learned potential, and not DFT (117 atoms): 1 s on one shared H100.", "rev-vdW-DF2 relaxation of a slab in our DFT code, 4 runs (117 atoms): 162 to 326 s each on 16 vCPUs (AMD EPYC).", "rev-vdW-DF2 single point on a slab in our DFT code, with a search for lower electronic states, 4 runs (117 to 122 atoms): 43 to 436 s each on 16 vCPUs (AMD EPYC, Intel Xeon).", "a search for a fragment's poses with the learned potential PET-MAD (92 atoms): 521 s on 16 vCPUs (AMD EPYC).", "a search for a step's saddles with the learned potential PET-MAD, 2 runs (92 to 122 atoms): 1,234 to 3,580 s each on 16 vCPUs (AMD EPYC, Intel Xeon).", "a search for a fragment's poses among spectators with the learned potential PET-MAD (122 atoms): 382 s on 16 vCPUs (AMD EPYC).", "rev-vdW-DF2 search for a saddle and its ends in our DFT code, with the learned potential PET-MAD choosing the steps (122 atoms): 1,226 s on 16 vCPUs (Intel Xeon).", "r²SCAN+rVV10 single point on a slab in our DFT code, with a search for lower electronic states, 2 runs (117 to 122 atoms): 186 to 255 s each on 16 vCPUs (AMD EPYC).", "optB88-vdW single point on a slab in our DFT code, with a search for lower electronic states, 2 runs (117 to 122 atoms): 85 to 134 s each on 16 vCPUs (AMD EPYC, Intel Xeon).", "RPBE single point on a slab in our DFT code, with a search for lower electronic states, 2 runs (117 to 122 atoms): 57 to 107 s each on 16 vCPUs (AMD EPYC, Intel Xeon).", "rev-vdW-DF2 force constants of an adsorbate by finite differences in our DFT code (122 atoms): 788 s on 16 vCPUs (Intel Xeon)."]}